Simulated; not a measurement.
{"formula": "Cs2LiPO4", "space_group": "Cmc2_1", "property": "orbital make-up of the electronic states", "method": {"name": "r²SCAN, with Löwdin's projections of the states", "program": "our DFT code", "known_error": "In our tests on 61 crystals, our DFT code and VASP agreed within 0.05 eV on a centre and 1 point on a share nine times in ten, but another choice of orbitals often changes a share by 10 to 60% of itself, and typically moves a centre by 0.1 eV, or by 0.3 for an early metal's d and 0.7 for a metal's p."}, "notes": ["Our DFT code projects the states on free atoms' orbitals, made orthogonal by Löwdin's method, and our own script averages over energy, so counts and shares are approximate.", "A shell's centre is the mean energy of the middle 80% of its filled states, over all its element's atoms, and its marks are the means around their 10% and 90% points. Its count includes its share of the bonds, so a formally empty shell has one too.", "What a shell has below the lowest energy that is counted, as in the 2s bands of N, O and F, is left out, so its count can be short.", "Energies are from the valence-band top, and states are counted down to −12 eV, or −17 for Cs 5p. A shell may have gaps between its marks, so its centre is a mean and needn't be a level. Weight in a distant band can pull a mark far out, and the centre too.", "The shares of the highest filled and the lowest empty state are means over any states that are degenerate with them. Those within 0.3 eV can differ, since a flatter band nearby can outweigh that state.", "The empty d shell of Cs isn't projected on, so the other atoms' shares take in part of that weight.", "These states are calculated without spin–orbit coupling, which would split Cs 5p.", "The remaining notes are on the crystal's structure and ground state.", "The gap in r²SCAN is typically 20 to 30% too narrow, by our tests."], "caution": "Some of these results are doubtful; see the notes after them.", "structure": {"cell": {"a": 5.831, "b": 12.094, "c": 8.043}, "sites": [["Cs", "4a", 0, 0.0746, 0], ["Cs", "4a", 0, 0.3962, 0.1411], ["Li", "4a", 0, 0.209, 0.4114], ["P", "4a", 0, 0.2957, 0.697], ["O", "4a", 0, 0.1705, 0.6522], ["O", "4a", 0, 0.358, 0.5282], ["O", "8b", 0.2177, 0.3253, 0.7976]], "relaxed_in": "r²SCAN", "starting_structure": "a calculated one from the Open Quantum Materials Database"}, "values": {"filled_shells": {"Cs 5p": {"electrons_per_atom": 5.9, "centre_eV": -6.81, "lower_mark_eV": -7.5, "upper_mark_eV": -5.8}, "P 3p": {"electrons_per_atom": 1.1, "centre_eV": -4.34, "lower_mark_eV": -5.2, "upper_mark_eV": -2.9}, "O 2p": {"electrons_per_atom": 5.2, "centre_eV": -2.06, "lower_mark_eV": -5.3, "upper_mark_eV": -0.2}}, "shares_within_0.3_eV_of_the_valence_band_top_percent": {"O 2p": 97, "the rest": 3}, "shares_within_0.3_eV_of_the_conduction_band_bottom_percent": {"O 2p": 2, "the rest": 98}, "shares_of_the_highest_filled_state_percent": {"O 2p": 97, "the rest": 2}, "shares_of_the_lowest_empty_state_percent": {"the rest": 99}}, "ground_state": {"method": "r²SCAN", "program": "our DFT code", "energy_above_hull_meV_per_atom": 0, "magnetic_order": "none"}, "notes_on_the_results": {"notes": ["The highest energy at which Cs 5p holds most of the states is −6.13 eV, and the next band begins 1.45 eV above that.", "The rest of the states lies in shells that aren't named, such as most elements' outer s, or in no orbital, as between the atoms. At the conduction-band bottom it is so large that the named shells are a poor description. Most metals' empty p shells aren't projected on, so their neighbours' counts and shares take in part of that weight."]}, "run_times": {"this_property": ["Our DFT code, r²SCAN single point with density of states (16 atoms, 75 k-points, 847-point k-mesh for the density of states): 30 s on 16 vCPUs (AMD EPYC)."]}}